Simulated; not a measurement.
{"material": "amorphous SiO₂/largely crystalline HfO₂ with an oxide layer of 75% In and 25% Sr", "family": "dipole layers between amorphous silica and largely crystalline hafnia", "design": {"dopant": "In", "codopant": "Sr", "share": 25}, "added_cations_1e14_per_cm2": {"In": 5.44, "Sr": 1.81}, "method": "Learned potentials made this structure. NEP89 quenched the two films, and PET-MAD relaxed them, and then, with every mass set to 25 u, melted the middle of the stack at 5000 K, held it at 3200 K for 4.5 ps, cooled it to 1400 K in 9 ps and then to 100 K, and relaxed it. r²SCAN at 500 eV (PAW, Γ point, dipole correction) then relaxed it for up to 12 steps, towards 0.12 eV/Å. Atoms tagged 0 stayed where the potentials put them, and those tagged 2 moved as one body. The undoped stacks' and crystalline oxides' values were calculated beforehand in the DFT code, with the same PAW files. A threshold shift is the vacuum step of a blank, which is the same stack with a layer of HfO₂, less this stack's.", "check_against_measurements": "This method missed its check: for six elements, differences between mean shifts were 0.32 V off, where 0.25 was allowed and predicting no change gives 0.44. That supports a large change's direction, and not its size. The other quantities are unchecked. No measured shift was compared for In. Measured with Sr alone, in other stacks: the most negative of five caps of unknown dose (Kirsch et al., Applied Physics Letters, 2008), whose shifts were 0.25 to 0.6 V in size (Sivasubramani et al., VLSI Symposium 2007).", "limits": "There is no silicon channel, gate metal or fixed charge, and the layer was put at the interface by hand. The potentials have no explicit long-range electrostatics. PET-MAD's energies favour large dipoles more than r²SCAN's do, so it probably exaggerates differences between layers. The slab's free faces can set its gap. The melt's height is fixed by an assumed volume for each oxide, which the added thickness mostly repeats.", "note": "This is one small glass. Its step scatters from glass to glass by 0.6 to 1.2 V, depending on the layer, so only the mean of many is a prediction. A state's shares are as the DFT code divides it among the atoms, and another division would give other shares.", "zero_of_the_shifts": "The blank only adds HfO₂ to HfO₂, which should shift nothing, yet its vacuum step lies 0.26 ± 0.05 V from that of the stack with no layer, for an unknown cause. So the zero of these shifts is unsure by about that much, and those from the blank were mostly more negative than the measured ones.", "threshold_shift_of_all_cells_V": {"mean": -0.549, "standard_error": 0.076, "cells": 127, "mean_from_the_stack_with_no_layer": -0.278}, "r2SCAN": {"vacuum_step_hafnia_less_silica_eV": -2.21, "slab_gap_eV": 3.104, "highest_filled_state_shares": {"O": 0.94, "Si": 0.05, "Hf": 0.0, "Sr": 0.01, "In": 0.0}, "lowest_empty_state_shares": {"O": 0.57, "Si": 0.02, "Hf": 0.11, "Sr": 0.0, "In": 0.3}, "threshold_shift_V": 0.593, "largest_force_left_eV_per_angstrom": 0.854, "dopants": {"In": {"effective_coordination_number": 4.71, "oxygen_bond_angstrom": 2.118, "share_of_its_oxygens_on_Si": 0.29, "share_of_its_oxygens_on_Hf": 0.67}, "Sr": {"effective_coordination_number": 6.31, "oxygen_bond_angstrom": 2.639, "share_of_its_oxygens_on_Si": 0.86, "share_of_its_oxygens_on_Hf": 0.07}}, "Si_O_Si_bridges": 43, "oxygens_on_one_Si": 10, "O_O_bonds": 0}, "structure_from_the_learned_potentials": {"cell_angstrom": [10.5, 10.5, 29.0], "elements": "O O O O Si O Si O O O O O Si O O Si Si Si O Si Si O O O Si O Si O O Si O O O Si O O O O O Si Si O O Si O O O O O Si Si O O O O O O Si Si O Si O O O Si Si O O Si O O Si O O Hf Hf O O O O O O O O O Hf Hf O Hf O Hf Hf Hf Hf O O Hf O Hf O O O O O O O O Hf Hf O Hf Hf Hf O O O Hf O O O O O O Hf O Hf O O O O O O Hf Hf O O O Hf O O O O Hf Hf Sr Sr In O O In O In In O In O O O O O O O In", "tags": "1011000011011110101110010000111011011111000100010111010000001110010100101121121211222112121112222122121112122222112222212112111112122121111222121111111111111111111", "positions_angstrom": [[3.415, 8.419, 10.18], [8.443, 6.073, 7.837], [7.819, 5.82, 12.93], [4.904, 10.172, 11.463], [9.724, 2.888, 8.318], [2.887, 0.908, 8.023], [4.263, 3.494, 6.99], [10.034, 6.24, 5.827], [0.585, 8.944, 10.272], [1.2, 1.923, 12.713], [4.219, 4.968, 6.324], [9.839, 6.748, 10.247], [3.74, 1.716, 9.173], [5.246, 6.493, 10.481], [0.976, 7.052, 12.226], [7.697, 0.242, 5.848], [0.662, 3.43, 12.911], [8.454, 5.959, 6.204], [6.757, 1.352, 10.954], [2.095, 5.903, 12.0], [3.808, 7.304, 14.008], [3.634, 6.554, 8.185], [2.22, 6.694, 6.021], [9.179, 1.193, 12.079], [1.938, 1.7, 6.936], [7.77, 4.581, 5.613], [6.352, 8.117, 6.107], [4.83, 7.526, 5.963], [8.007, 5.13, 10.383], [5.812, 0.271, 10.304], [8.988, 2.153, 9.635], [3.028, 2.708, 6.234], [8.911, 8.82, 8.916], [9.086, 5.641, 9.299], [8.655, 2.882, 7.131], [9.84, 4.069, 12.225], [4.026, 8.369, 12.812], [3.208, 6.014, 13.2], [3.458, 1.939, 10.697], [8.237, 2.009, 11.107], [7.491, 9.409, 8.491], [9.236, 10.458, 5.404], [0.541, 7.594, 7.922], [2.328, 0.826, 13.146], [6.641, 9.567, 5.375], [3.904, 3.24, 8.583], [10.012, 4.357, 8.953], [6.762, 9.527, 9.909], [6.643, 8.289, 7.69], [3.873, 6.859, 9.789], [8.323, 4.698, 11.967], [9.307, 8.61, 12.305], [7.672, 0.173, 7.482], [2.241, 4.014, 18.487], [0.144, 10.117, 7.689], [0.609, 8.67, 5.52], [5.844, 3.1, 6.819], [0.024, 8.908, 8.77], [0.727, 7.261, 6.321], [7.322, 1.73, 5.296], [10.365, 7.881, 11.327], [1.811, 4.325, 12.186], [2.708, 5.939, 10.519], [1.306, 0.767, 5.764], [0.179, 10.134, 6.059], [3.563, 9.271, 11.548], [0.671, 2.4, 7.737], [7.522, 3.276, 11.93], [3.73, 6.478, 6.588], [7.495, 7.1, 5.561], [5.13, 0.84, 8.986], [7.357, 3.101, 6.202], [9.714, 0.644, 15.435], [4.826, 3.627, 17.734], [7.343, 7.062, 23.276], [0.724, 3.37, 19.6], [10.143, 0.322, 17.949], [8.491, 1.812, 23.704], [2.8, 5.208, 16.24], [8.817, 3.564, 21.891], [7.847, 8.563, 16.367], [10.386, 8.914, 19.979], [3.24, 5.309, 23.702], [0.843, 3.56, 21.698], [0.804, 8.812, 23.657], [0.84, 0.227, 19.577], [1.258, 3.866, 16.337], [8.492, 8.81, 23.704], [6.092, 3.713, 19.49], [6.091, 3.564, 21.692], [1.011, 0.086, 16.254], [3.4, 1.634, 18.203], [0.516, 7.033, 19.541], [7.343, 3.562, 23.278], [3.246, 8.816, 23.701], [6.05, 8.814, 23.646], [4.682, 8.814, 22.171], [6.902, 10.124, 13.671], [9.934, 8.813, 22.182], [3.246, 1.813, 23.7], [2.858, 7.863, 15.166], [3.562, 3.562, 21.883], [1.779, 0.053, 14.478], [10.336, 5.19, 20.019], [5.135, 1.87, 19.956], [3.567, 7.063, 21.891], [2.156, 1.82, 19.81], [4.682, 1.814, 22.171], [7.346, 0.061, 23.278], [0.802, 1.814, 23.659], [9.934, 1.813, 22.183], [2.096, 3.561, 23.281], [6.011, 10.402, 19.402], [10.181, 3.261, 17.74], [8.815, 7.066, 21.886], [6.046, 5.313, 23.648], [2.096, 7.062, 23.282], [6.093, 7.061, 21.69], [0.845, 7.065, 21.697], [4.708, 5.279, 19.949], [3.566, 0.065, 21.884], [9.409, 7.088, 18.41], [7.102, 1.94, 15.757], [2.1, 0.062, 23.283], [2.2, 10.406, 18.128], [6.09, 7.092, 19.576], [5.315, 6.934, 14.443], [10.082, 1.784, 20.109], [7.682, 0.294, 18.403], [0.798, 5.317, 23.65], [7.326, 8.558, 19.244], [8.488, 5.315, 23.701], [4.68, 5.312, 22.173], [3.597, 5.488, 18.047], [6.05, 1.815, 23.645], [4.898, 8.766, 20.069], [7.458, 3.246, 18.088], [6.194, 3.628, 16.097], [7.292, 5.424, 19.452], [8.819, 0.062, 21.892], [0.844, 0.061, 21.702], [6.094, 0.062, 21.691], [8.872, 9.038, 17.91], [9.93, 5.316, 22.177], [6.692, 7.725, 12.047], [4.486, 3.742, 11.9], [6.49, 7.165, 16.018], [4.847, 0.357, 17.889], [7.336, 5.267, 16.276], [8.8, 5.105, 17.833], [5.216, 6.754, 17.73], [5.782, 1.26, 13.993], [1.363, 7.065, 16.223], [5.451, 3.356, 14.325], [8.646, 1.672, 17.141], [2.32, 10.171, 11.984], [0.645, 3.673, 14.516], [2.146, 6.884, 18.443], [3.78, 1.462, 13.474], [2.123, 1.988, 16.639], [0.295, 8.736, 16.699], [0.085, 5.52, 16.628], [8.95, 10.361, 13.577]]}, "structure_after_r2SCAN": {"cell_angstrom": [10.5, 10.5, 29.0], "elements": "O O O O Si O Si O O O O O Si O O Si Si Si O Si Si O O O Si O Si O O Si O O O Si O O O O O Si Si O O Si O O O O O Si Si O O O O O O Si Si O Si O O O Si Si O O Si O O Si O O Hf Hf O O O O O O O O O Hf Hf O Hf O Hf Hf Hf Hf O O Hf O Hf O O O O O O O O Hf Hf O Hf Hf Hf O O O Hf O O O O O O Hf O Hf O O O O O O Hf Hf O O O Hf O O O O Hf Hf Sr Sr In O O In O In In O In O O O O O O O In", "tags": "1011000011011110101110010000111011011111000100010111010000001110010100101121121211222112121112222122121112122222112222212112111112122121111222121111111111111111111", "positions_angstrom": [[3.588, 8.33, 10.084], [8.443, 6.073, 7.837], [7.823, 5.718, 13.051], [4.866, 10.162, 11.411], [9.724, 2.888, 8.318], [2.887, 0.908, 8.023], [4.263, 3.494, 6.99], [10.034, 6.24, 5.827], [0.614, 8.921, 10.256], [1.172, 1.803, 12.536], [4.219, 4.968, 6.324], [10.05, 6.682, 10.122], [3.762, 1.71, 9.157], [5.172, 6.248, 10.499], [0.967, 6.956, 12.227], [7.697, 0.242, 5.848], [0.587, 3.29, 12.735], [8.454, 5.959, 6.204], [6.702, 1.364, 10.949], [2.054, 5.791, 11.918], [3.865, 7.179, 13.843], [3.634, 6.554, 8.185], [2.22, 6.694, 6.021], [9.072, 1.27, 12.136], [1.938, 1.7, 6.936], [7.77, 4.581, 5.613], [6.352, 8.117, 6.107], [4.83, 7.526, 5.963], [8.03, 5.418, 10.446], [5.798, 0.273, 10.266], [8.98, 2.14, 9.62], [3.028, 2.708, 6.234], [8.907, 8.806, 8.935], [9.132, 5.669, 9.266], [8.655, 2.882, 7.131], [9.806, 4.038, 12.05], [3.881, 8.361, 12.743], [3.205, 5.903, 13.057], [3.584, 1.942, 10.696], [8.189, 2.027, 11.066], [7.491, 9.409, 8.491], [9.236, 10.458, 5.404], [0.541, 7.594, 7.922], [2.12, 0.539, 12.95], [6.641, 9.567, 5.375], [3.904, 3.24, 8.583], [10.012, 4.357, 8.953], [6.763, 9.534, 9.907], [6.643, 8.289, 7.69], [3.86, 6.738, 9.769], [8.326, 4.723, 11.924], [9.258, 8.414, 12.125], [7.672, 0.173, 7.482], [2.27, 3.18, 18.086], [0.144, 10.117, 7.689], [0.609, 8.67, 5.52], [5.844, 3.1, 6.819], [0.024, 8.908, 8.77], [0.727, 7.261, 6.321], [7.322, 1.73, 5.296], [10.435, 7.79, 11.245], [1.752, 4.223, 12.099], [2.604, 5.922, 10.428], [1.306, 0.767, 5.764], [0.179, 10.134, 6.059], [3.548, 9.214, 11.422], [0.671, 2.4, 7.737], [7.452, 3.382, 11.697], [3.73, 6.478, 6.588], [7.495, 7.1, 5.561], [5.131, 0.803, 8.924], [7.357, 3.101, 6.202], [9.664, 0.083, 15.185], [4.788, 2.754, 17.291], [7.293, 6.153, 22.791], [0.722, 2.471, 19.154], [10.122, -0.537, 17.528], [8.441, 0.903, 23.218], [2.792, 4.512, 15.823], [8.767, 2.654, 21.406], [7.892, 7.828, 15.846], [10.416, 7.987, 19.464], [3.19, 4.399, 23.216], [0.793, 2.65, 21.213], [0.754, 7.902, 23.171], [0.845, -0.691, 19.096], [1.246, 3.151, 16.067], [8.442, 7.901, 23.219], [6.018, 2.832, 19.064], [6.041, 2.655, 21.206], [0.956, -0.699, 15.831], [3.392, 0.825, 17.732], [0.46, 6.085, 18.917], [7.293, 2.653, 22.792], [3.196, 7.906, 23.215], [6.0, 7.904, 23.16], [4.632, 7.905, 21.685], [6.867, 9.716, 13.187], [9.884, 7.904, 21.696], [3.196, 0.904, 23.215], [2.959, 7.586, 15.107], [3.512, 2.653, 21.398], [1.307, -0.465, 13.92], [10.263, 4.289, 19.559], [5.048, 0.984, 19.492], [3.517, 6.154, 21.406], [2.142, 0.93, 19.338], [4.632, 0.905, 21.685], [7.296, -0.848, 22.792], [0.752, 0.905, 23.173], [9.884, 0.904, 21.698], [2.046, 2.652, 22.796], [5.93, 9.507, 18.918], [10.143, 2.477, 17.328], [8.765, 6.156, 21.4], [5.996, 4.404, 23.163], [2.046, 6.153, 22.796], [6.043, 6.152, 21.204], [0.795, 6.156, 21.212], [4.669, 4.402, 19.509], [3.516, -0.844, 21.399], [9.185, 6.283, 18.018], [6.976, 1.167, 15.384], [2.05, -0.847, 22.797], [2.183, 9.591, 17.597], [6.1, 6.218, 19.065], [5.402, 6.777, 14.029], [10.076, 0.886, 19.633], [7.632, -0.52, 18.005], [0.748, 4.408, 23.164], [7.234, 7.764, 18.773], [8.438, 4.406, 23.215], [4.63, 4.403, 21.687], [3.65, 4.695, 17.639], [6.0, 0.906, 23.159], [4.834, 7.846, 19.58], [7.429, 2.434, 17.715], [6.199, 2.882, 15.708], [7.242, 4.53, 19.125], [8.769, -0.847, 21.406], [0.794, -0.848, 21.216], [6.044, -0.848, 21.206], [8.811, 8.216, 17.462], [9.88, 4.406, 21.691], [6.719, 7.682, 11.855], [4.694, 3.821, 11.701], [6.94, 6.227, 15.171], [4.803, -0.483, 17.404], [7.543, 4.374, 15.816], [8.766, 4.257, 17.559], [5.343, 5.741, 17.222], [5.568, 0.709, 13.53], [1.572, 6.362, 15.946], [5.471, 2.846, 13.912], [8.568, 0.883, 16.797], [2.298, 10.15, 11.602], [0.43, 3.468, 14.331], [2.314, 6.146, 18.136], [3.51, 0.904, 13.667], [2.033, 1.249, 16.22], [0.254, 7.905, 16.235], [0.352, 4.877, 16.832], [8.875, 10.129, 13.327]]}, "run_times": ["melt and quench of 2 cells with the learned potential PET-MAD, 64 runs (163 atoms): 2,027 to 4,912 s each on 4 vCPUs (AMD EPYC, Intel Xeon).", "r²SCAN relaxation, 127 runs (163 atoms): 136 to 1,043 s each on 16 vCPUs (AMD EPYC, Intel Xeon).", "HSE06 single point, 4 runs (163 atoms): 420 to 833 s each on 16 vCPUs (AMD EPYC, Intel Xeon)."]}